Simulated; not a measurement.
{"formula": "SrTeO3", "space_group": "P2_1/c", "property": "band gap under pressure", "method": {"name": "r²SCAN, from cells of slightly less and more volume with the shape and atoms relaxed, at 0 K", "program": "dft", "known_error": "In our tests of r²SCAN on nine mostly stiff crystals without moments, the gap's dE/d ln V was on average 1.0 eV from the measured one and its dE/dP 7 meV per GPa, though a soft crystal's error per GPa can be many times that."}, "notes": ["The slopes leave out spin–orbit coupling, which can change them.", "The remaining notes are on the crystal's structure and ground state.", "The gap in r²SCAN is typically 20 to 30% too narrow, by our tests."], "structure": {"cell": {"a": 6.796, "b": 7.238, "c": 8.716, "beta": 126.73}, "sites": [["Sr", "4e", 0.139, 0.1286, 0.3695], ["Te", "4e", 0.372, 0.6689, 0.6048], ["O", "4e", 0.0881, 0.6839, 0.9799], ["O", "4e", 0.2221, 0.0297, 0.9368], ["O", "4e", 0.394, 0.5899, 0.8189]], "relaxed_in": "r²SCAN", "starting_structure": "a calculated one from the Materials Project"}, "values": {"gap_slope_with_pressure_meV_per_GPa": -25.3, "gap_slope_with_log_volume_eV": 1.17, "least_direct_gap_slope_with_log_volume_eV": 1.66, "hydrostatic_bulk_modulus_GPa": 46.4}, "ground_state": {"method": "r²SCAN", "program": "dft", "energy_above_hull_meV_per_atom": 0, "band_gap_eV": 4.13, "band_gap_with_spin_orbit_eV": 4.11, "magnetic_order": "none"}, "notes_on_the_results": {"notes": ["With 2% less and more volume (steps of 0.02 in ln V), and the shape and atoms relaxed, the pressure changes by +0.98 and −0.88 GPa, which is a bulk modulus of 46.4 GPa. Each 1% of volume changes a by 0.47%, b by 0.22% and c by 0.25%, and the angles too.", "The r²SCAN gap changes by −27 meV when squeezed and by +20 meV when stretched, so dE/d ln V is 1.17 eV and dE/dP is −25.3 meV per GPa.", "The least direct gap changes by −34 meV when squeezed and by +33 meV when stretched, so its dE/d ln V is 1.66 eV and its dE/dP is −35.7 meV per GPa."]}, "run_times": {"this_property": ["r²SCAN relaxation in a fixed cell, 7 runs (20 atoms, 120 k-points): from 18 s (4 steps) to 31 s (5 steps) on 16 vCPUs (AMD EPYC), summing to 2.9 min.", "r²SCAN single point with band energies, 3 runs (20 atoms): from 9 s (30 k-points, bands at 51 k-points) to 13 s (36 k-points, bands at 56 k-points) on 16 vCPUs (AMD EPYC), summing to 34 s.", "Together these used 55 vCPU-minutes."]}}